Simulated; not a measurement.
{"formula": "Ta2Al", "space_group": "P4_2/mnm", "property": "relaxed structure and ground state", "method": {"name": "r²SCAN+D4", "program": "dft", "in_general": "The crystal is relaxed with density functional theory in a plane-wave PAW code, using r²SCAN+D4, with spin. That is r²SCAN, a meta-GGA functional, with the D4 correction for dispersion forces. DFT starts from a learned potential's guess (PET-MAD or PET-OMat) where that lies near the starting structure, and from the starting structure too where the guess goes far. A few collinear magnetic orders are tried wherever a moment survives, and the relaxation keeps the starting symmetry unless such an order lowers it. All this is at 0 K, for perfectly ordered crystals, without zero-point energy, spin–orbit coupling or a Hubbard U. D4 adds an attraction between pairs of atoms, whose strength goes by their elements, their numbers of neighbours and their estimated charges, and a term for triples. For many elements the pairs' strength can change abruptly with the number of neighbours, which put steps of up to 40 meV per atom in the energies of their measured crystals as we scaled the cells. Such steps turned up with Be, Na, Mg, K, Ca, Cr, Mn, Fe, Co, Ni, Rb, Sr, Tc, Ru, Pd, In, Sn, Cs, Ba, Eu, Re, Os, Tl and Pb, though seldom with some of them. Smaller ones, of up to about 7 meV per atom, also turned up with some of the other elements, most often Mo and W."}, "values": {"volume_Å3_per_atom": 16.88, "density_g_per_cm3": 12.75, "formation_energy_eV_per_atom": -0.3, "band_gap_eV": 0.0, "magnetic_order": "none"}, "structure": {"cell": {"a": 9.888, "c": 5.18}, "sites": [["Ta", "4f", 0.3978, 0.3978, 0], ["Ta", "8i", 0.1291, 0.4644, 0], ["Ta", "8j", 0.1815, 0.1815, 0.2518], ["Al", "2a", 0, 0, 0], ["Al", "8i", 0.0664, 0.7378, 0]], "relaxed_in": "r²SCAN+D4", "starting_structure": "a calculated one from the Materials Project", "before_relaxation": {"space_group": "P4_2/mnm", "cell": {"a": 9.905, "c": 5.195}, "sites": [["Ta", "4f", 0.398, 0.398, 0], ["Ta", "8i", 0.1292, 0.4642, 0], ["Ta", "8j", 0.1814, 0.1814, 0.2518], ["Al", "2a", 0, 0, 0], ["Al", "8i", 0.0664, 0.7376, 0]]}}, "notes_on_the_results": {"notes": ["Relaxed Ta₂Al: space group P4_2/mnm, 30 atoms in the primitive cell, 16.88 Å³ per atom, 12.75 g/cm³", "Neighbours: Ta1 has 9 Ta at 2.74 to 3.29 Å and 6 Al (2 at 2.96 and 4 at 3.06 Å). Ta2 has 10 Ta (2 at 2.65 to 2.74 and 8 at 3.13 to 3.20 Å) and 4 Al (1 at 2.77, 1 at 2.78 and 2 at 2.82 Å). Ta3 has 9 Ta (2 at 2.57 to 2.61 and 7 at 3.13 to 3.29 Å) and 5 Al (1 at 2.85, 2 at 2.86 and 2 at 2.89 Å). Al1 has 4 Al at 2.67 Å and 8 Ta (4 at 2.85 and 4 at 2.96 Å) [icosahedron]. Al2 has 2 Al at 2.67 and 2.74 Å and 10 Ta at 2.77 to 3.06 Å [icosahedron].", "Formation energy: −0.300 eV per atom, from bcc Ta (space group Im-3m) and fcc Al (space group Fm-3m).", "Magnetism: no moments. No lower state came from starting with parallel or opposed spins.", "Band gap (r²SCAN+D4): none, so it is a metal. The density of states at the Fermi level, averaged over about 0.1 eV, is 0.52 per eV per atom."]}, "run_times": {"this_calculation": ["The learned potential PET-MAD, first guess at the structure, which DFT may not use (30 atoms): 12 s on 4 vCPUs (Intel Xeon).", "r²SCAN+D4 single point, 2 runs (30 atoms): 30 s (72 k-points, light settings) and 61 s (24 k-points, spin-polarised) on 4 vCPUs (Intel Xeon).", "r²SCAN+D4 single point, 10 runs: from 12 s (30 atoms, 72 k-points, spin-polarised, light settings) to 78 s (60 atoms, 36 k-points, spin-polarised, light settings) on 16 vCPUs, summing to 4.8 min.", "r²SCAN+D4 relaxation (30 atoms, 72 k-points, 5 steps): 12 s on 16 vCPUs (AMD EPYC).", "r²SCAN+D4 single point with band energies (30 atoms, 80 k-points, bands at 72 k-points): 33 s on 16 vCPUs (Intel Xeon).", "Together these used 95 vCPU-minutes."]}}